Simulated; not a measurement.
{"formula": "Tl2AsF5", "space_group": "Cmcm", "property": "refractive index and optical absorption", "method": {"name": "r²SCAN+rVV10 by independent particles, moved to HSE06's gap, without excitons, local fields, phonons or spin–orbit coupling", "program": "dft", "known_error": "In our tests on 54 crystals with direct gaps over 1.2 eV, it missed the refractive index measured below the gap by 3% on average, while Abbe numbers were about a quarter too high, and absorption near the edge was often only half the measured."}, "notes": ["If p, d or f levels of Tl form a band edge, spin–orbit coupling mixes them, which can brighten a weak or forbidden transition, though not one that parity forbids, and can shrink the spread between polarisations.", "The onsets share the error of HSE06's gap. In our tests on ten halides of Tl or Pb, HSE06 without spin–orbit coupling missed the measured gap by 0.3 eV on average, either way.", "In our tests on five halides of Tl or Pb, HSE06's gap with the coupling was 0.4 to 1.0 eV narrower than the measured one.", "The remaining notes are on the crystal's structure and ground state.", "Without spin–orbit coupling, the gap in r²SCAN+rVV10 of a halide of Tl or Pb is typically about 10% too narrow.", "With spin–orbit coupling a gap in r²SCAN+rVV10 is usually too narrow, so it needn't be nearer the real one than the gap without."], "caution": "Some of these results are doubtful; see the notes after them.", "values": {"refractive_index_at_long_wavelengths": 1.86, "electronic_permittivity": 3.47, "refractive_index_at_589_nm": 1.9, "refractive_index_at_589_nm_by_polarisation": {"along a": 1.93, "along b": 1.85, "along c": 1.93}, "birefringence_at_long_wavelengths": 0.08, "birefringence_at_589_nm": 0.088, "abbe_number": 29, "onset_of_direct_absorption_at_1_per_μm_eV": 4.93, "onset_above_band_gap_eV": 0.22, "onset_of_direct_absorption_at_10_per_μm_eV": 5.07, "direct_absorption_at_589_nm_per_μm": 0, "efficiency_of_an_ideal_solar_cell_0.5_μm_thick_by_direct_absorption_percent": 0.0}, "structure": {"cell": {"a": 6.169, "b": 13.288, "c": 6.637}, "sites": [["Tl", "4c", 0, 0.0522, 0.25], ["Tl", "4c", 0, 0.741, 0.25], ["As", "4c", 0, 0.4043, 0.25], ["F", "4c", 0, 0.2696, 0.25], ["F", "16h", 0.2264, 0.3839, 0.0449]], "relaxed_in": "r²SCAN+rVV10", "starting_structure": "a guess, made by putting other elements into another crystal's structure, and relaxing or resizing it with learned potentials"}, "ground_state": {"method": "r²SCAN+rVV10", "program": "dft", "energy_above_hull_meV_per_atom": 0, "magnetic_order": "none"}, "notes_on_the_results": {"notes": ["Every transition is moved up by 0.77 eV, which makes the least direct gap 4.71 eV, as in HSE06. That is also its band gap.", "The transition across r²SCAN+rVV10's least direct gap, at Γ, is forbidden or nearly so: its Kane energy 2|p|²/m is under 0.01 eV. The first transition at that point whose mean Kane energy is 1 eV or more lies 0.27 eV higher.", "Some polarisation reaches 1 per μm at 4.90 eV, and at 5.18 eV all of them do, a spread of 0.28 eV. By axis, it is first reached at 4.92 eV along a, 5.18 eV along b and 4.90 eV along c.", "Up to 12 eV, the mean ε₂, smoothed by 0.1 eV, has peaks of 5.5 at 6.5 eV and 6.0 at 8.6 eV.", "Spin–orbit coupling, which is left out, narrows the least direct gap by 0.21 eV, and may move the onsets by as much.", "The remaining notes are on the crystal's structure and ground state.", "Learned potentials relaxed some other structures of this formula and put them higher, and DFT didn't calculate them, so one may still be lower."]}, "run_times": {"this_property": ["HSE06 single point with band energies (16 atoms, 3×3×3 k-mesh, bands at 5 k-points): 14 s on 16 vCPUs (Intel Xeon).", "r²SCAN+rVV10 single point with independent-particle optics (16 atoms, 72 k-points, 36-point k-mesh for the optics, 131 bands, k·p interpolation between the k-points): 44 s on 4 vCPUs (AMD EPYC).", "r²SCAN+rVV10 single point with independent-particle optics (16 atoms, 72 k-points, 1 k-point for the optics, 31 empty bands): 21 s on 4 vCPUs (AMD EPYC).", "Together these used 8.1 vCPU-minutes."]}}